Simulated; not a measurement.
{"formula": "Pb2Te2O7", "space_group": "Cm", "property": "Bader charges", "method": {"name": "r²SCAN, with Bader's analysis of the density", "program": "our DFT code", "known_error": "In our tests on over 100 crystals, our DFT code's and VASP's mean charges of an element differed by 0.01 e in the median, and by about 0.3 e at most, in perchlorates, where our DFT code's match a calculation with all the electrons."}, "notes": ["Sites are numbered by element in the order of the structure's list, and are given only where an element's atoms differ by 0.05 e or more.", "A Bader charge is not an oxidation state: in a salt it's usually smaller, and in an alloy it also counts how the atoms share the space.", "Our own script averages the atoms' charges, and gives any maximum of the density on a bond between two like atoms of a non-metal or metalloid to those atoms.", "The values leave out spin–orbit coupling.", "The remaining notes are on the crystal's structure and ground state.", "The gap in r²SCAN is typically 20 to 30% too narrow, by our tests.", "With spin–orbit coupling a gap in r²SCAN is usually too narrow, so it needn't be nearer the real one than the gap without."], "structure": {"cell": {"a": 7.771, "b": 9.103, "c": 5.343, "beta": 92.16}, "sites": [["Pb", "4b", 0, 0.2142, 0], ["Te", "2a", 0.2126, 0, 0.4557], ["Te", "2a", 0.6749, 0, 0.5465], ["O", "2a", 0.1121, 0, 0.7671], ["O", "2a", 0.4363, 0, 0.6561], ["O", "2a", 0.9878, 0, 0.2876], ["O", "4b", 0.237, 0.3475, 0.7601], ["O", "4b", 0.272, 0.1699, 0.291]], "relaxed_in": "r²SCAN", "starting_structure": "a calculated one from the Alexandria database"}, "values": {"mean_charges_e": {"Pb": 1.49, "Te": 2.79, "O": -1.22}, "charges_of_unlike_sites_e": {"Te1": 3.25, "Te2": 2.32}, "mean_basin_volumes_Å3": {"Pb": 22.7, "Te": 16.1, "O": 15.9}}, "ground_state": {"method": "r²SCAN", "program": "our DFT code", "energy_above_hull_meV_per_atom": 76, "magnetic_order": "none"}, "run_times": {"this_property": ["Our DFT code, r²SCAN single point with Bader charges (11 atoms, 200 k-points): 47 s on 4 vCPUs (Intel Xeon)."]}}